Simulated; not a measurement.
{"formula": "WSe2", "space_group": "P6_3/mmc", "property": "the gap in a hybrid whose exact exchange follows the crystal's screening at every distance", "method": {"name": "a range-separated dielectric-dependent hybrid, starting from the crystal as relaxed in r²SCAN+rVV10", "program": "dft", "run_in": "DD-RSH-CAM with spin–orbit coupling", "in_general": "DD-RSH-CAM (Chen et al., 2018, Phys. Rev. Materials 2, 073803) has full exact exchange at short range, and at long range a share 1/ε∞, by r²SCAN. Elements beyond Ni bring spin–orbit coupling, except beside some lanthanides. Zero-point motion is omitted. On 37 semiconductors without O or Cu, at measured cells, its mean error was 0.16 eV, and plain HSE06's 0.22. Many oxides' gaps are 0.5 to 1 eV too wide. The DFT code gives the permittivity, the screening and the levels. Our own scripts fit the range, and find the band edges, taking levels between the k-mesh's points from a like hybrid of shorter range.", "caveats": ["Where a band edge is made of d levels whose shell isn't full, DD-RSH-CAM's gap can be far too wide: by 1 to 3 eV in the monoxides from MnO to NiO (Liu et al., 2020, J. Phys.: Condens. Matter 32, 015502). In our tests it is 0.7 eV too wide in TiO₂, whose shell is empty, and in LiCoO₂, whose cobalt has no moment, it is 6.5 eV where HSE06 gives 4.2."]}, "notes": ["Where a band edge is made of d levels whose shell isn't full, DD-RSH-CAM's gap can be far too wide: by 1 to 3 eV in the monoxides from MnO to NiO (Liu et al., 2020, J. Phys.: Condens. Matter 32, 015502). In our tests it is 0.7 eV too wide in TiO₂, whose shell is empty, and in LiCoO₂, whose cobalt has no moment, it is 6.5 eV where HSE06 gives 4.2."], "caution": "Some of these results are doubtful; see the notes after them.", "values": {"band_gap_by_DD-RSH-CAM_in_eV": 1.41, "excess_of_the_least_direct_gap_over_the_band_gap_by_DD-RSH-CAM_in_eV": 0.3, "electronic_permittivity_by_r²SCAN": 11.71, "inverse_range_of_the_screening_in_Å⁻¹": 1.34}, "structure": {"cell": {"a": 3.3, "c": 13.149}, "sites": [["W", "2c", "1/3", "2/3", 0.25], ["Se", "4f", "1/3", "2/3", 0.6233]], "relaxed_in": "r²SCAN+rVV10", "starting_structure": "a measured one from the Crystallography Open Database"}, "notes_on_the_results": {"notes": ["The DFT code calculated the crystal as relaxed in r²SCAN+rVV10, with no atom moved, and made its orbitals self-consistent in the dielectric-dependent hybrid DD-RSH-CAM. Here its share of exact exchange falls from 100% at short range to 8.5% at long range, and the rest is PBE's. The share is half way down when two electrons are 0.36 Å apart.", "The share at long range is the inverse of the electronic permittivity, which by perturbation theory in r²SCAN is 11.7, the mean of the principal values 6.3, 14.4 and 14.4. One share is a rough description of screening that differs so much by direction.", "The inverse range, μ = 1.34 Å⁻¹, is fitted to the screening, as calculated at 524 wavevectors in the random-phase approximation on r²SCAN's bands.", "Band gap in DD-RSH-CAM, with spin–orbit coupling: 1.41 eV, indirect, from Γ to a point near k = (0.18, 0.18, 0). The least direct gap is 1.71 eV, at K. Without the coupling the band gap is 1.50 eV. Here k is in the reciprocal axes of the conventional cell."]}, "run_times": {"this_calculation": ["r²SCAN DFPT permittivity and Born charges with their ground state (6 atoms, 128 k-points, 128-point k-mesh for the density and further k-points of its own for the field's response): 41 s on 4 vCPUs (Intel Xeon).", "RPA@r²SCAN dielectric matrix at one q-point with its ground state (6 atoms, 9 k-points, 1,113 empty bands, 150 eV screening cutoff): 21 s on 16 vCPUs (Intel Xeon).", "DD-RSH-CAM single point (6 atoms, 128 k-points): 33 s on 16 vCPUs (Intel Xeon).", "DD-RSH-CAM's screened stand-in single point with band energies (6 atoms, 128 k-points, bands at 3 k-points): 23 s on 16 vCPUs (AMD EPYC).", "r²SCAN+SOC single point with band energies (6 atoms, 72 k-points, with a search for the band edges over many further k-points): 10 s on 16 vCPUs (Intel Xeon).", "DD-RSH-CAM+SOC single point (6 atoms, 128 k-points): 2.4 min on 16 vCPUs (AMD EPYC).", "DD-RSH-CAM's screened stand-in+SOC single point with band energies (6 atoms, 128 k-points, bands at 2 k-points): 2.0 min on 16 vCPUs (AMD EPYC).", "Together these used 96 vCPU-minutes."]}}